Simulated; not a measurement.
{"formula": "ZrGeO4", "space_group": "I4_1/amd", "property": "dielectric response", "method": {"name": "r²SCAN perturbation theory, at 0 K", "program": "dft", "known_error": "In our tests against measurements, in r²SCAN, electronic permittivities under 5, in transition metals' compounds, were typically 10% off (4 crystals), and static ones under 20 were 4% off (85, mostly measured at room temperature)."}, "notes": ["The indices and the reflectance, at normal incidence, hold well below the gap and above the vibrations, and the polarisability is by Clausius and Mossotti's relation. A single permittivity is a mean over directions, and the single index and the reflectance follow from the mean electronic permittivity. The principal indices are listed lowest first, and the birefringence is their spread.", "Tensors have x along a and y in the plane of a and b, and a Born tensor is that of the atom at its site's listed position, with a row for each direction of the field.", "The listed frequencies are harmonic, at Γ and transverse, with each degenerate set given once. Stability away from Γ wasn't calculated.", "The remaining notes are on the crystal's structure and ground state.", "The gap in r²SCAN is typically 20 to 30% too narrow, by our tests."], "caution": "The crystal's structure or ground state is in some doubt; see the notes after the results.", "structure": {"origin_choice": 2, "cell": {"a": 6.712, "c": 6.276}, "sites": [["Zr", "4a", 0, 0.75, 0.125], ["Ge", "4b", 0, 0.25, 0.375], ["O", "16h", 0, 0.0626, 0.1828]], "relaxed_in": "r²SCAN", "starting_structure": "a calculated one from the Open Quantum Materials Database"}, "values": {"static_permittivity": 14.6, "electronic_permittivity": 4.16, "ionic_permittivity": 10.4, "refractive_index": 2.04, "principal_refractive_indices": [2.01, 2.01, 2.101], "birefringence": 0.091, "reflectance_below_the_gap": 0.117, "electronic_polarisability_Å3_per_formula_unit": 8.66, "static_permittivity_tensor": [[15.2, 0, 0], [0, 15.2, 0], [0, 0, 13.2]], "electronic_permittivity_tensor": [[4.04, 0, 0], [0, 4.04, 0], [0, 0, 4.41]], "born_charges_e": [{"site": "Zr", "mean": 5.36, "tensor": [[5.66, 0, 0], [0, 5.66, 0], [0, 0, 4.76]]}, {"site": "Ge", "mean": 3.64, "tensor": [[3.28, 0, 0], [0, 3.28, 0], [0, 0, 4.35]]}, {"site": "O", "mean": -2.25, "tensor": [[-1.17, 0, 0], [0, -3.29, -0.38], [0, -0.21, -2.28]]}], "infrared_active_frequencies_cm-1": [249, 266, 289, 350, 435, 707, 815], "permittivity_that_each_adds": [5.16, 0.85, 2.3, 0.43, 0.41, 1.04, 0.23], "other_optical_frequencies_cm-1": [109, 151, 188, 191, 204, 215, 296, 307, 358, 379, 426, 517, 526, 781, 875, 878, 908], "highest_polar_longitudinal_frequency_cm-1": 897}, "measured": ["Measured on ZrGeO4 (I41/a): highest zone-centre phonon 802 cm⁻¹ (powder, Raman spectroscopy)."], "ground_state": {"method": "r²SCAN", "program": "dft", "energy_above_hull_meV_per_atom": 20, "magnetic_order": "none"}, "notes_on_the_results": {"notes": ["Of the 10.4 that the ions add to the mean permittivity, 5.16 comes from the vibration at 249 cm⁻¹ (kinetic energy 52% Zr and 40% O), 2.30 from that at 289 cm⁻¹ (50% Zr and 45% O) and 1.04 from that at 707 cm⁻¹ (87% O and 13% Ge). The polar vibrations' mean frequency, weighted by what each adds and taken over inverse squares, is 282 cm⁻¹.", "The lowest optical vibration's kinetic energy is 100% O, and the highest one's 100% O.", "The structure's symmetry forbids piezoelectricity.", "The remaining notes are on the crystal's structure and ground state.", "The crystal lies 20 meV per atom above another structure of this formula, a measured one (COD 1542115) in space group I4_1/a."]}, "run_times": {"this_property": ["r²SCAN DFPT Γ-point phonons, permittivity and Born charges with their ground state (12 atoms, 4×4×4 k-mesh, further k-points of its own for the field's response): 14 s on 16 vCPUs (AMD EPYC)."]}}